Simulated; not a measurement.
{"formula": "LaMg5Ga3", "space_group": "Cmcm", "property": "Bader charges", "method": {"name": "r²SCAN, with Bader's analysis of the density", "program": "our DFT code", "known_error": "In our tests on over 100 crystals, our DFT code's and VASP's mean charges of an element differed by 0.01 e in the median, and by about 0.3 e at most, in perchlorates, where our DFT code's match a calculation with all the electrons."}, "notes": ["Sites are numbered by element in the order of the structure's list, and are given only where an element's atoms differ by 0.05 e or more.", "A Bader charge is not an oxidation state: in a salt it's usually smaller, and in an alloy it also counts how the atoms share the space.", "Our own script averages the atoms' charges, and gives any maximum of the density on a bond between two like atoms of a non-metal or metalloid to those atoms.", "Electrons between the atoms, as in an electride, count as an atom's unless the density has a maximum there."], "structure": {"cell": {"a": 4.34, "b": 14.275, "c": 13.12}, "sites": [["La", "4c", 0, 0.1606, 0.25], ["Mg", "4a", 0, 0, 0], ["Mg", "8f", 0, 0.1966, 0.5539], ["Mg", "8f", 0, 0.4352, 0.1421], ["Ga", "4c", 0, 0.866, 0.25], ["Ga", "8f", 0, 0.3846, 0.5681]], "relaxed_in": "r²SCAN", "starting_structure": "a calculated one from the Alexandria database"}, "values": {"mean_charges_e": {"La": 1.5, "Mg": 1.42, "Ga": -2.86}, "charges_of_unlike_sites_e": {"Ga1": -2.77, "Ga2": -2.9}, "mean_basin_volumes_Å3": {"La": 27.7, "Mg": 7.9, "Ga": 45.3}}, "ground_state": {"method": "r²SCAN", "program": "our DFT code", "energy_above_hull_meV_per_atom": 93, "magnetic_order": "none"}, "run_times": {"this_property": ["Our DFT code, r²SCAN single point with Bader charges (18 atoms, 240 k-points): 35 s on 16 vCPUs (Intel Xeon)."]}}